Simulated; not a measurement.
{"formula": "Ge3N4", "space_group": "P6_3/m", "property": "point defect", "of": {"defect": "As on Ge's site"}, "method": {"name": "HSE06 supercell at one k-point, with the atoms held where r²SCAN left them after a search in PBEsol, and corrected for its size", "program": "VASP 6.6.1, with our DFT code for the band gap and the permittivities, and pydefect 0.10.1 for the correction", "known_error": "Twenty donors' levels were 0.13 eV from measured ones on average, but the eight deeper than 0.1 eV were 0.3 off and the worst 1.2."}, "notes": ["Charges from +1 to −1 were calculated, in a supercell of 84 atoms whose images lie 10.1 Å apart. There, at one mean-value k-point, away from Γ, VASP relaxed ten defect structures with PBEsol, and then, with r²SCAN, the best at each charge that the defect held. A relaxation stops, often at its first step in the second functional, once it is predicted to gain under 4 meV more in the first or 8 meV in the second, and that gain is counted. One that runs out of steps may have up to 50 meV left. The size correction (after Kumagai and Oba) uses a static permittivity of 9.2 to 9.4 by axis.", "Only the nearest neighbours are listed, so longer bonds may be left out.", "The remaining notes are on the crystal's structure and ground state.", "The gap in r²SCAN is typically 20 to 30% too narrow, by our tests."], "caution": "Some of these results are doubtful; see the notes after them.", "values": {"host_band_gap_eV": 3.7, "stable_charges": null, "transition_levels": [{"charges": "+1/-1", "above_valence_band_eV": null, "below_conduction_band_eV": null}]}, "structure": {"cell": {"a": 8.044, "c": 3.08}, "sites": [["Ge", "6h", 0.1714, 0.4063, 0.25], ["N", "2c", "1/3", "2/3", 0.25], ["N", "6h", 0.3306, 0.3028, 0.25]], "relaxed_in": "r²SCAN", "starting_structure": "a calculated one from the Materials Project"}, "ground_state": {"method": "r²SCAN", "program": "our DFT code", "energy_above_hull_meV_per_atom": 0, "magnetic_order": "none"}, "notes_on_the_results": {"notes": ["VASP then ran HSE06 on four of the defect's structures and on the perfect cell, with the atoms held. Those are the states that were stable in r²SCAN or might become so, and the hybrid hasn't tested any other charge. The valence-band top is the perfect cell's highest level, moved by r²SCAN's step from its k-point to the true top, and the gap of 3.7 eV is HSE06's by our DFT code.", "As the Fermi level rises through the gap, the defect's charge seems to go from +1 to −1. (+1/−1) isn't settled: at a charge of 0, the study in r²SCAN, with self-interaction taken out, traps its electron, and the hybrid binds it less than that study does, and by under 0.6 eV if at all, on a structure from that study. Whatever that state's energy, the charges +1 and −1 cross 3.29 eV above the valence-band top and 0.41 eV below the conduction-band bottom, so the donor level is at least that deep. The charge of −1 may not be stable at all, since the state at a charge of 0 may lie lower.", "Counting from the valence-band top, the study from r²SCAN's energies, in the same gap, has (+1/0) at 3.16 eV; (0/−1) unsettled at 3.21 eV. That study's energy at a charge of 0 isn't plain r²SCAN's, whose self-interaction tends to spread a carrier. The trapped electron's energy is taken from its orbital, as calculated in the same structure without that carrier. Not all of that study's levels are settled.", "At a charge of +1, it has 4 N at 1.79 Å, where Ge had 4 N at 1.84 Å. At a charge of −1, it has 3 N at 1.87 to 1.89 Å, where Ge had 4 N at 1.84 Å (of which 1 N is now 2.51 Å away), and one N atom has moved 1.0 Å away from the defect's site.", "With self-interaction taken out, the study in r²SCAN traps an electron 0.54 eV from the conduction-band bottom, at a charge of 0. Methods can differ by half an eV or more on such a carrier, even on one structure.", "These further numbers aren't settled. A state at a charge of 0 isn't counted, since a carrier is bound less than in r²SCAN with its self-interaction taken out. If it is counted, then by HSE06's own states, at +1, 0 and −1, the metastable (+1/0) lies 0.13 eV below the conduction-band bottom.", "HSE06 often makes so wide a gap too narrow, by a few tenths of an eV or, in the widest, by over 2 eV, so levels may lie further from one edge or both than is given, and one just inside the true gap may be missed."]}, "run_times": {"this_property": ["Our DFT code, r²SCAN single point (14 atoms, 72 k-points): 7 s on 4 vCPUs (AMD EPYC).", "Our DFT code, HSE06 single point (14 atoms, 72 k-points): 19 s on 16 vCPUs (AMD EPYC).", "Our DFT code, r²SCAN single point with band energies (14 atoms, 160 k-points, bands at 4 k-points): 11 s on 4 vCPUs (AMD EPYC).", "Our DFT code, r²SCAN DFPT Γ-point phonons, permittivity and Born charges with their ground state (14 atoms, 144 k-points, further k-points of its own for the field's response): 40 s on 16 vCPUs (AMD EPYC).", "pydefect, finite-size charge corrections, 19 runs: 2 to 4 s each on 4 vCPUs (AMD EPYC), summing to 53 s.", "Its runs, timed or not, include those on the perfect crystal, and the semilocal search for the defect's structures."]}}